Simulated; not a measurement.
{"conductor": "CuAl2 (θ phase)", "space_group": "I4/mcm (140)", "shape": "a free-standing wire along [001]", "atoms_in_the_bare_cut's_repeat": "Al64Cu32", "nominal_diameter_nm_at_r²SCAN's_lattice": 1.91, "series": ["The wires of CuAl2 (θ phase) along [001]"], "about": "The ballistic conductance counts the channels that are open along the current, with the atoms at rest. It's the most that this perfect periodic structure could pass, with ideal contacts, and isn't a resistivity: a real line conducts far less once it's longer than a mean free path, and roughness can scatter its surface's states most.", "method": "Plane-wave PAW DFT in VASP, in r²SCAN, PBEsol and RPBE, at 450 eV, with the datasets Al and Cu, about 11 Å of vacuum and no dipole correction. The structure is r²SCAN's, and in PBEsol and RPBE it's scaled evenly to that method's own bulk volume, without being relaxed again. The self-consistent run, which gives the work function, has a Gaussian smearing of 0.06 eV, and k-points that span 60 Å or more. In its fixed potential we took the bands and their slopes at 42 k-points in r²SCAN, on a mesh that is 3 times as fine near the Fermi level. Our own script then continued each level linearly across its cell of that mesh, found the chemical potential at 300 K, and averaged the number of open channels over the electrons' energies. The bulk's values are calculated likewise, along the same direction. The nominal diameter and cross-section are those of a cylinder that holds the conductor's atoms at the bulk's mean volume for an atom. The excess energy is at 0 K, over as much of the bulk crystal as its atoms make. 1 fΩ m² is 10⁻¹⁵ Ω m², and one quantum is 77.5 µS.", "structure_found_by": "Of the round cuts of about this diameter through the crystal, we took the one that breaks the fewest bonds for its girth and keeps near the formula, by a count of bonds and not by DFT. It keeps r²SCAN's bulk lattice along its axis, in the shortest repeat. PBEsol relaxed all its atoms, both as cut and from a shaken start with no symmetry. The shaken one ended no lower, to within 22 meV, so r²SCAN then relaxed the other. Longer repeats and other packings weren't searched, so it needn't be the lowest form, and a real wire might reconstruct or break up. r²SCAN's relaxation has 0.1 eV of smearing, and k-points that span 40 Å or more. With those it also tried a start with parallel moments and one with mixed signs. No moment of 0.1 μB stayed that lowers the cell by 3 meV, so the final runs start with no spin.", "tests": "Our sums gave free electrons' exact conductance within 1% in one, two and three dimensions, but they can miscount at a node or a small gap, usually upwards, unless the mesh there is very fine. Several metals' bulk conductances are within about 1% of those that a second code, our DFT code, gave by another method, and CoSi's and CuAl2's within 3%. A finer mesh moved most tested bulks' by at most about 1%. In six wires, of Cu, Ru, Mo, NiAl, CoSi and NbAs, a cutoff of 600 eV, 5 Å more vacuum or denser k-points in the self-consistent run moved r²SCAN's conductance by at most 1.3%, its excess energy by 0.2% and its work function by 0.09 eV (2%). Two other settings matter more. ", "lab_check": "The conductance hasn't been checked against measurements. The work functions missed our check, on 24 clean faces of ten elements, in films of 1.5 nm or more, against Derry, Kern and Worth's recommended values (as arXiv:1902.07811 quotes them). On average r²SCAN's were 0.28 eV (5.9%) off, PBEsol's 0.20 eV (4.2%) and RPBE's 0.41 eV (8.7%), mostly too low, where our mark was 5%. Their changes between faces were 38 to 43% off, against a mark of 35%, though about 89% had the right sign.", "results": {"r²SCAN": {"ballistic_conductance_along": {"[001]": {"in_quanta_of_2e2_over_h": 22.6, "per_area_of_the_cross_section_per_fOhm_m2": 0.608, "the_bulk's_per_fOhm_m2": 1.11, "over_the_bulk's": 0.545, "quanta_with_the_chemical_potential_shifted_by_eV": {"-0.2": 17.6, "-0.1": 21.7, "+0.1": 25.4, "+0.2": 26.0}, "conductivity_over_the_bulk's_if_all_states_had_one_lifetime": 0.343}}, "density_of_states_at_the_chemical_potential_per_eV_and_atom_of_the_conductor": 0.352, "the_bulk's_density_of_states": 0.309, "work_function_eV": 4.39, "excess_energy_eV_per_atom": 0.269, "excess_energy_per_nominal_surface_J_m2": 1.43}, "PBEsol": {"lengths_scaled_by": 1.0025, "ballistic_conductance_along": {"[001]": {"in_quanta_of_2e2_over_h": 24.4, "per_area_of_the_cross_section_per_fOhm_m2": 0.654, "the_bulk's_per_fOhm_m2": 1.14, "over_the_bulk's": 0.572, "quanta_with_the_chemical_potential_shifted_by_eV": {"-0.2": 20.1, "-0.1": 22.8, "+0.1": 26.6, "+0.2": 26.9}, "conductivity_over_the_bulk's_if_all_states_had_one_lifetime": 0.346}}, "density_of_states_at_the_chemical_potential_per_eV_and_atom_of_the_conductor": 0.388, "the_bulk's_density_of_states": 0.327, "work_function_eV": 4.38, "excess_energy_eV_per_atom": 0.282, "excess_energy_per_nominal_surface_J_m2": 1.5}, "RPBE": {"lengths_scaled_by": 1.0202, "ballistic_conductance_along": {"[001]": {"in_quanta_of_2e2_over_h": 24.7, "per_area_of_the_cross_section_per_fOhm_m2": 0.638, "the_bulk's_per_fOhm_m2": 1.13, "over_the_bulk's": 0.565, "quanta_with_the_chemical_potential_shifted_by_eV": {"-0.2": 20.4, "-0.1": 21.5, "+0.1": 27.5, "+0.2": 25.4}, "conductivity_over_the_bulk's_if_all_states_had_one_lifetime": 0.325}}, "density_of_states_at_the_chemical_potential_per_eV_and_atom_of_the_conductor": 0.427, "the_bulk's_density_of_states": 0.335, "work_function_eV": 4.24, "excess_energy_eV_per_atom": 0.228, "excess_energy_per_nominal_surface_J_m2": 1.17}}, "agreement_on_the_conductance_per_area": {"[001]": {"range_across_methods_as_percent_of_their_mean": 7, "it_is": "below the bulk's in every method"}}, "inside_the_wire": {"about": "In r²SCAN. The shares of the conductance along [001] weigh each state by its projections on the atoms' spheres, which favour d orbitals.", "a_bond_joins_atoms_of_the_ideal_cut_within_A": 3.06, "percent_of_the_bulk's_bonds_lost": 11, "mean_change_in_a_bond's_length_percent": -0.3, "widest_distance_across_between_nuclei_A": 17.8, "percent_of_atoms_that_lost_a_bond": 38, "percent_of_the_conductance_on_those": 32}, "structure_in_r²SCAN": {"repeat_A": [[4.7938, 0.0, 0.0]], "currents'_directions": {"[001]": [1.0, 0.0, 0.0]}, "atoms_A": [["Al", 2.397, 5.91, 12.557], ["Al", 0.0, 7.25, 11.219], ["Al", 0.0, 7.25, 13.896], ["Al", 2.397, 8.59, 12.557], ["Al", 0.0, 4.413, 12.557], ["Cu", 1.199, 5.125, 14.678], ["Cu", 3.595, 5.125, 10.437], ["Cu", 3.595, 5.125, 14.678], ["Cu", 1.199, 5.125, 10.437], ["Al", 2.397, 7.25, 15.387], ["Al", 2.397, 7.25, 9.728], ["Al", 0.0, 10.087, 12.558], ["Cu", 3.595, 9.375, 14.678], ["Cu", 1.199, 9.375, 10.437], ["Cu", 1.199, 9.374, 14.678], ["Cu", 3.595, 9.375, 10.437], ["Al", 2.397, 3.037, 13.889], ["Al", 2.397, 3.038, 11.225], ["Al", 0.0, 5.919, 8.354], ["Al", 0.0, 5.919, 16.761], ["Al", 0.0, 8.581, 16.761], ["Al", 0.0, 8.581, 8.354], ["Al", 2.397, 11.462, 13.889], ["Al", 2.397, 11.463, 11.226], ["Al", 0.0, 2.994, 9.672], ["Al", 0.0, 2.994, 15.443], ["Al", 2.397, 4.359, 16.808], ["Al", 2.397, 4.36, 8.306], ["Al", 0.0, 1.737, 12.558], ["Al", 2.397, 10.141, 8.307], ["Al", 2.397, 10.14, 16.808], ["Al", 0.0, 11.506, 9.672], ["Al", 0.0, 11.506, 15.443], ["Al", 2.397, 7.249, 18.06], ["Al", 2.397, 7.251, 7.055], ["Al", 0.0, 12.764, 12.557], ["Cu", 3.602, 0.925, 14.579], ["Cu", 1.192, 0.925, 10.536], ["Cu", 1.192, 0.925, 14.579], ["Cu", 3.602, 0.925, 10.536], ["Cu", 3.589, 5.235, 18.873], ["Cu", 1.205, 5.237, 6.241], ["Cu", 1.205, 5.235, 18.873], ["Cu", 3.589, 5.237, 6.241], ["Al", 2.397, 1.607, 8.498], ["Al", 2.397, 1.606, 16.617], ["Al", 2.397, -0.083, 12.557], ["Al", 0.0, 3.204, 18.186], ["Al", 0.0, 3.206, 6.929], ["Cu", 1.205, 9.263, 18.873], ["Cu", 3.589, 9.265, 6.242], ["Cu", 3.589, 9.263, 18.873], ["Cu", 1.205, 9.265, 6.242], ["Cu", 1.192, 13.575, 14.579], ["Cu", 3.602, 13.575, 10.536], ["Cu", 3.602, 13.575, 14.579], ["Cu", 1.192, 13.575, 10.536], ["Al", 0.0, 7.251, 5.225], ["Al", 0.0, 7.249, 19.89], ["Al", 0.0, 11.294, 18.186], ["Al", 0.0, 11.296, 6.929], ["Al", 2.397, 12.893, 16.616], ["Al", 2.397, 12.894, 8.497], ["Al", 2.397, 14.583, 12.557], ["Al", 0.0, 0.019, 16.714], ["Al", 0.0, 0.018, 8.401], ["Al", 2.397, 3.12, 5.306], ["Al", 2.397, 3.119, 19.81], ["Al", 0.0, -1.24, 13.952], ["Al", 0.0, -1.24, 11.163], ["Al", 2.397, 11.381, 5.305], ["Al", 2.397, 11.38, 19.809], ["Al", 2.397, 5.858, 4.073], ["Al", 2.397, 5.858, 21.041], ["Al", 0.0, 14.481, 8.401], ["Al", 0.0, 14.482, 16.713], ["Al", 2.397, -1.157, 9.681], ["Al", 2.397, -1.157, 15.434], ["Al", 2.397, 8.642, 21.042], ["Al", 2.397, 8.642, 4.073], ["Cu", 1.199, 1.152, 18.688], ["Cu", 3.595, 1.153, 6.428], ["Cu", 3.595, 1.152, 18.688], ["Cu", 1.199, 1.153, 6.428], ["Al", 0.0, 4.379, 4.159], ["Al", 0.0, 4.379, 20.957], ["Al", 0.0, 15.74, 13.952], ["Al", 0.0, 15.74, 11.163], ["Al", 0.0, 10.121, 4.158], ["Al", 0.0, 10.121, 20.956], ["Cu", 3.595, 13.347, 18.687], ["Cu", 1.199, 13.348, 6.427], ["Cu", 1.199, 13.347, 18.687], ["Cu", 3.595, 13.348, 6.427], ["Al", 2.397, 15.657, 9.681], ["Al", 2.397, 15.657, 15.434]]}, "run_times": ["r²SCAN relaxation of a bulk crystal, in VASP, 2 runs (6 atoms): 89 to 274 s each on 16 vCPUs (AMD EPYC).", "r²SCAN bands of a bulk crystal, in VASP (6 atoms): 454 s on 32 vCPUs (AMD EPYC).", "PBEsol relaxation of a bulk crystal, in VASP, 2 runs (6 atoms): 40 to 126 s each on 16 vCPUs (AMD EPYC).", "PBEsol bands of a bulk crystal, in VASP (6 atoms): 163 s on 32 vCPUs (AMD EPYC).", "RPBE relaxation of a bulk crystal, in VASP, 2 runs (6 atoms): 39 to 134 s each on 16 vCPUs (AMD EPYC).", "RPBE bands of a bulk crystal, in VASP (6 atoms): 176 s on 32 vCPUs (Intel Xeon).", "PBEsol relaxation of a wire, in VASP, 2 runs (96 atoms): 6,205 to 11,793 s each on 32 vCPUs (AMD EPYC, Intel Xeon).", "r²SCAN relaxation of a wire, in VASP (96 atoms): 11,019 s on 32 vCPUs (AMD EPYC).", "r²SCAN single point of a wire, in VASP, 2 runs (96 atoms): 5,980 to 6,831 s each on 32 vCPUs (AMD EPYC).", "r²SCAN bands of a wire, in VASP (96 atoms): 15,723 s on 32 vCPUs (AMD EPYC).", "r²SCAN single point of a bulk crystal, in VASP (6 atoms): 137 s on 16 vCPUs (AMD EPYC).", "PBEsol bands of a wire, in VASP (96 atoms): 12,487 s on 32 vCPUs (AMD EPYC).", "PBEsol single point of a bulk crystal, in VASP (6 atoms): 90 s on 16 vCPUs (AMD EPYC).", "RPBE bands of a wire, in VASP (96 atoms): 14,369 s on 32 vCPUs (AMD EPYC).", "RPBE single point of a bulk crystal, in VASP (6 atoms): 90 s on 16 vCPUs (AMD EPYC)."]}